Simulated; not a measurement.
{"formula": "Zr4CoBi", "space_group": "P2_1/m", "property": "orbital make-up of the electronic states", "method": {"name": "r²SCAN, with Löwdin's projections of the states", "program": "our DFT code", "known_error": "In our tests on 61 crystals, our DFT code and VASP agreed within 0.05 eV on a centre and 1 point on a share nine times in ten, but another choice of orbitals often changes a share by 10 to 60% of itself, and typically moves a centre by 0.1 eV, or by 0.3 for an early metal's d and 0.7 for a metal's p."}, "notes": ["Our DFT code projects the states on free atoms' orbitals, made orthogonal by Löwdin's method, and our own script averages over energy, so counts and shares are approximate.", "A shell's centre is the mean energy of the middle 80% of its filled states, over all its element's atoms, and its marks are the means around their 10% and 90% points. Its count includes its share of the bonds, so a formally empty shell has one too.", "Energies are from the Fermi level, and states are counted down to −12 eV, or −17 for Zr 4d, Bi 6s and Bi 6p. A shell may have gaps between its marks, so its centre is a mean and needn't be a level. Weight in a distant band can pull a mark far out, and the centre too.", "Densities of states are of both spins, and are converged to about 5%, except beside narrow peaks and in dips. Those at the Fermi level are averaged over about 0.1 eV, so beside a steep edge they take in its tail.", "The rest of the states lies in shells that aren't named, such as most elements' outer s, or in no orbital, as between the atoms. Most metals' empty p shells aren't projected on, so their neighbours' counts and shares take in part of that weight.", "These states are calculated without spin–orbit coupling, which would split Bi 6p.", "The remaining notes are on the crystal's structure and ground state.", "r²SCAN puts the magnetic metals Cr, Fe and Co too low in energy beside many of their compounds, so one that has been made can seem unstable, most of all where that element is among its competing phases."], "structure": {"cell": {"a": 5.665, "b": 6.173, "c": 7.667, "beta": 97.21}, "sites": [["Zr", "2e", 0.1031, 0.25, 0.0525], ["Zr", "2e", 0.8591, 0.25, 0.6616], ["Zr", "4f", 0.3797, 0.5041, 0.79], ["Co", "2e", 0.6749, 0.25, 0.9505], ["Bi", "2e", 0.2802, 0.25, 0.4395]], "relaxed_in": "r²SCAN", "starting_structure": "a calculated one from the Alexandria database"}, "values": {"filled_shells": {"Zr 4d": {"electrons_per_atom": 3.1, "centre_eV": -1.82, "lower_mark_eV": -3.8, "upper_mark_eV": -0.3}, "Co 3d": {"electrons_per_atom": 7.8, "centre_eV": -2.35, "lower_mark_eV": -3.0, "upper_mark_eV": -1.3}, "Bi 6s": {"electrons_per_atom": 1.6, "centre_eV": -11.63, "lower_mark_eV": -12.0, "upper_mark_eV": -9.5}, "Bi 6p": {"electrons_per_atom": 3.7, "centre_eV": -3.3, "lower_mark_eV": -4.8, "upper_mark_eV": -1.4}}, "states_at_the_fermi_level_per_eV_per_atom": 0.81, "mean_states_per_eV_per_atom_in_ranges_from_the_fermi_level": {"−1.5 to 0 eV": 0.88, "−0.3 to 0 eV": 0.87, "0 to 0.3 eV": 0.81, "0 to 1.5 eV": 0.97}, "shares_at_the_fermi_level_percent": {"Zr 4d": 75, "Co 3d": 10, "Bi 6p": 2, "the rest": 12}, "states_at_the_fermi_level_per_eV_per_atom_of_its_element": {"Zr 4d": 0.91, "Co 3d": 0.51, "Bi 6s": 0.022, "Bi 6p": 0.12}}, "ground_state": {"method": "r²SCAN", "program": "our DFT code", "energy_above_hull_meV_per_atom": 80, "magnetic_order": "none"}, "notes_on_the_results": {"notes": ["Within 1.5 eV of the Fermi level the density of states, per eV and atom and averaged over about 0.1 eV, is highest (1.33) at +1.05 eV. Within 1.5 eV of the Fermi level it is lowest (0.49) at −0.40 eV."]}, "run_times": {"this_property": ["Our DFT code, r²SCAN single point with density of states (12 atoms, 210 k-points, 1,188-point k-mesh for the density of states): 2.0 min on 16 vCPUs (Intel Xeon)."]}}